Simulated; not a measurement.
{"formula": "ScCo2Sn", "space_group": "Fm-3m", "property": "magnetic ground state among collinear orders", "method": {"name": "r²SCAN", "program": "dft", "known_error": "On metals of V to Ni other than oxides and halides in our tests, it told rightly whether a magnet has a net moment or is an antiferromagnet in 82 of 96, made strong magnets' net moments 14% too large on average, and gave moments to 13 of 22 that have no magnetic order."}, "notes": ["The moments are spins alone, and a site's is that within a sphere whose radius is about 0.4 of its atom's shortest bond.", "The values with spin–orbit coupling rest on a further run, with no atom moved and the spins started along c. All the others leave it out.", "r²SCAN can give a metal moments that are too large, or that the real one lacks, and can choose the wrong order."], "caution": "Some of these results are doubtful; see the notes after them.", "structure": {"cell": {"a": 6.218}, "sites": [["Sc", "4a", 0, 0, 0], ["Co", "8c", 0.25, 0.25, 0.25], ["Sn", "4b", 0.5, 0.5, 0.5]], "relaxed_in": "r²SCAN", "starting_structure": "a measured one from the Crystallography Open Database"}, "values": {"magnetic_order": "antiferromagnetic", "kind_of_order_is_decided_in_this_method": true, "net_moment_μB_per_formula_unit": 0.0, "site_moments_μB": {"Co": [1.31, -1.31]}, "with_spin_orbit": {"sizes_of_spin_moments_μB": {"Co": 1.31}}, "without_it_on_the_same_k_points": {"sizes_of_spin_moments_μB": {"Co": 1.32}}, "list_of_orders": [{"order": "the ground state's order (spins opposed in 1/3 of the Co–Co pairs at 3.09 Å)", "energy_meV_per_magnetic_atom": -44}, {"order": "parallel spins (0.9 μB on Co)", "energy_meV_per_magnetic_atom": 0}, {"order": "spins opposed in half of the Co–Co pairs at 3.09 Å", "energy_meV_per_magnetic_atom": 2.2}, {"order": "spins opposed in 2/3 of the Co–Co pairs at 3.09 Å", "energy_meV_per_magnetic_atom": 84}, {"order": "spins opposed in all of the Co–Co pairs at 3.09 Å", "energy_meV_per_magnetic_atom": 177}]}, "measured": ["Measured: saturation moment per atom 0.255 μB (at 4.2 or 5 K)."], "ground_state": {"method": "r²SCAN", "program": "dft", "energy_above_hull_meV_per_atom": 0}, "notes_on_the_results": {"notes": ["By their coarse meshes of k-points, the list's energies can be several meV off.", "Spins are opposed in 1/3 of the Co–Co pairs at 3.11 Å and in 2/3 at 4.40 Å. The spins form alternating (100) layers, 3.1 Å apart.", "This is the lowest state found from seven collinear starts. The list's distances and energies, per Co, are from rougher runs with fewer k-points, on the structure relaxed from parallel spins. With the two compared states relaxed and with the full k-points, this state lies 57 meV per Co below parallel spins. The list leaves out the state without moments, which lies at +219.", "In its magnetic order, a distortion strains the crystal by up to 2.1%, which is averaged out in the structure that is given."]}}